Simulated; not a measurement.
{"formula": "Cr2Pd6Cu", "space_group": "Fmmm", "property": "orbital make-up of the electronic states", "method": {"name": "r²SCAN, with Löwdin's projections of the states", "program": "our DFT code", "known_error": "In our tests on 61 crystals, our DFT code and VASP agreed within 0.05 eV on a centre and 1 point on a share nine times in ten, but another choice of orbitals often changes a share by 10 to 60% of itself, and typically moves a centre by 0.1 eV, or by 0.3 for an early metal's d and 0.7 for a metal's p."}, "notes": ["Our DFT code projects the states on free atoms' orbitals, made orthogonal by Löwdin's method, and our own script averages over energy, so counts and shares are approximate.", "A shell's centre is the mean energy of the middle 80% of its filled states, over all its element's atoms, and its marks are the means around their 10% and 90% points. Its count includes its share of the bonds, so a formally empty shell has one too.", "Energies are from the Fermi level, and states are counted down to −12 eV, or −17 for Cr 3d. A shell may have gaps between its marks, so its centre is a mean and needn't be a level. Weight in a distant band can pull a mark far out, and the centre too.", "Densities of states are of both spins, and are converged to about 5%, except beside narrow peaks and in dips. Those at the Fermi level are averaged over about 0.1 eV, so beside a steep edge they take in its tail.", "The rest of the states lies in shells that aren't named, such as most elements' outer s, or in no orbital, as between the atoms. Most metals' empty p shells aren't projected on, so their neighbours' counts and shares take in part of that weight.", "The remaining notes are on the crystal's structure and ground state.", "r²SCAN puts the magnetic metals Cr, Fe and Co too low in energy beside many of their compounds, so one that has been made can seem unstable, most of all where that element is among its competing phases.", "r²SCAN can give a metal moments that are too large, or that the real one lacks, and can choose the wrong order."], "values": {"filled_shells": {"Cr 3d": {"electrons_per_atom": 4.8, "centre_eV": -1.95, "lower_mark_eV": -4.3, "upper_mark_eV": -0.4}, "Pd 4d": {"electrons_per_atom": 9.3, "centre_eV": -2.87, "lower_mark_eV": -4.8, "upper_mark_eV": -0.9}, "Cu 3d": {"electrons_per_atom": 9.7, "centre_eV": -2.43, "lower_mark_eV": -4.0, "upper_mark_eV": -1.1}}, "states_at_the_fermi_level_per_eV_per_atom": 0.76, "mean_states_per_eV_per_atom_in_ranges_from_the_fermi_level": {"−1.5 to 0 eV": 1.4, "−0.3 to 0 eV": 0.92, "0 to 0.3 eV": 0.68, "0 to 1.5 eV": 0.43}, "shares_at_the_fermi_level_percent": {"Pd 4d": 52, "Cr 3d": 34, "Cu 3d": 3, "the rest": 12}, "states_at_the_fermi_level_per_eV_per_atom_of_its_element": {"Cr 3d": 1.15, "Pd 4d": 0.59, "Cu 3d": 0.22}}, "structure": {"cell": {"a": 3.918, "b": 11.21, "c": 11.745}, "sites": [["Cr", "8i", 0, 0, 0.3357], ["Pd", "8h", 0, 0.3403, 0], ["Pd", "16m", 0, 0.1596, 0.1662], ["Cu", "4a", 0, 0, 0]], "relaxed_in": "r²SCAN", "starting_structure": "a calculated one from the Alexandria database"}, "ground_state": {"method": "r²SCAN", "program": "our DFT code", "energy_above_hull_meV_per_atom": 10, "magnetic_order": "antiferromagnetic"}, "notes_on_the_results": {"notes": ["Within 1.5 eV of the Fermi level the density of states, per eV and atom and averaged over about 0.1 eV, is highest (2.04) at the lower end of that range. Within 1.5 eV of the Fermi level it is lowest (0.27) at +1.20 eV."]}, "run_times": {"this_property": ["Our DFT code, r²SCAN single point with density of states (18 atoms, 225 k-points, 1,088-point k-mesh for the density of states, spin-polarised): 73 s on 16 vCPUs (AMD EPYC)."]}}